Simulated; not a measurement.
{"formula": "CaLa3P4", "space_group": "Pm-3m", "property": "Bader charges", "method": {"name": "r²SCAN+rVV10, with Bader's analysis of the density", "program": "our DFT code", "known_error": "In our tests on over 100 crystals, our DFT code's and VASP's mean charges of an element differed by 0.01 e in the median, and by about 0.3 e at most, in perchlorates, where our DFT code's match a calculation with all the electrons."}, "notes": ["Sites are numbered by element in the order of the structure's list, and are given only where an element's atoms differ by 0.05 e or more.", "A Bader charge is not an oxidation state: in a salt it's usually smaller, and in an alloy it also counts how the atoms share the space.", "Our own script averages the atoms' charges, and gives any maximum of the density on a bond between two like atoms of a non-metal or metalloid to those atoms.", "Electrons between the atoms, as in an electride, count as an atom's unless the density has a maximum there."], "structure": {"cell": {"a": 6.004}, "sites": [["Ca", "1a", 0, 0, 0], ["La", "3c", 0, 0.5, 0.5], ["P", "1b", 0.5, 0.5, 0.5], ["P", "3d", 0.5, 0, 0]], "relaxed_in": "r²SCAN+rVV10", "starting_structure": "a calculated one from the Alexandria database"}, "values": {"mean_charges_e": {"Ca": 1.45, "La": 1.7, "P": -1.64}, "charges_of_unlike_sites_e": {"P1": -1.68, "P2": -1.63}, "mean_basin_volumes_Å3": {"Ca": 14.2, "La": 22.2, "P": 33.9}}, "ground_state": {"method": "r²SCAN+rVV10", "program": "our DFT code", "energy_above_hull_meV_per_atom": 109, "magnetic_order": "none"}, "run_times": {"this_property": ["Our DFT code, r²SCAN+rVV10 single point with Bader charges (8 atoms, 500 k-points): 15 s on 4 vCPUs (AMD EPYC)."]}}